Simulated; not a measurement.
{"formula": "Hg3CdTe4", "space_group": "Pmn2_1", "property": "lattice thermal conductivity", "of": {"temperature_K": 300}, "method": {"name": "the phonons' Boltzmann equation with three-phonon, four-phonon and isotope scattering but none by electrons, and wave-like tunnelling between branches, on forces from r²SCAN+rVV10", "program": "The DFT code, phono3py 4.13 and FourPhonon 1.3, with our own scripts for the force constants", "known_error": "In our test of r²SCAN near 300 K on 7 crystals with such strongly damped phonons, it was typically a factor of 1.4 from the measured value, and mostly too low. None of those was a metal or a magnet, or held hydrogen."}, "notes": ["Hg and Cd are ordered here on sites with like surroundings, over which a real sample may mix them at random. The conductivity is the ordered model's. Scattering by disorder is left out, so the disordered alloy's may be several times lower, above all where it mixes unlike masses.", "The conductivity is a mean over directions, for the perfect lattice as it is at 0 K, whether or not that survives to this temperature.", "The force constants were fitted to the forces in 86 randomly displaced supercells, without the long-range forces of Born charges, which need a gap.", "The strongest bonds set the cubic forces' share, which says little of a loosely held atom.", "The carriers' medians are weighted by the heat that each mode carries, and that of the free path needn't be the product of the other two. These medians follow whichever modes still carry the heat, so more scattering can raise them.", "Branches are counted from the lowest at each wavevector.", "The phonons' mesh has 441 wavevectors, and a listed mode's share of the heat is that of all its equivalent wavevectors together. The modes nearest Γ also stand for the longer waves that the mesh misses, so their shares, and those of the lowest frequencies, depend on the mesh. The four-phonon rates are sampled at random, so the lifetime and share of a mode that is scattered mostly that way can be far off.", "Tunnelling between branches is in the conductivity, and is left out of the shares of the heat and of the medians.", "The grains' walls are taken to scatter every phonon. The values by axis within one grain have the bulk crystal's tunnelling.", "An element's sites are numbered in the order in which the structure lists them.", "The heat capacity and the diffusivity too are the vibrations' alone.", "The supercells' electrons are smeared by 0.2 eV, which weakens any anomaly that comes from the Fermi surface.", "Wavevectors q are in the reciprocal axes of the conventional cell.", "The values leave out spin–orbit coupling."], "caution": "Some of these results are doubtful; see the notes after them.", "structure": {"cell": {"a": 9.207, "b": 7.975, "c": 7.572}, "sites": [["Hg", "2a", 0, 0.1663, 0], ["Hg", "4b", 0.25, 0.3329, 0.4989], ["Cd", "2a", 0, 0.8333, 0.5008], ["Te", "2a", 0, 0.1663, 0.626], ["Te", "2a", 0, 0.8331, 0.1271], ["Te", "4b", 0.2499, 0.6665, 0.6253]], "relaxed_in": "r²SCAN+rVV10", "starting_structure": "a calculated one from the Alexandria database"}, "values": {"conductivity_W_per_m_K": 0.42, "conductivity_by_axis_W_per_m_K": {"a": 0.44, "b": 0.37, "c": 0.46}, "isotopically_pure_conductivity_W_per_m_K": 0.42, "conductivity_in_100_nm_grains_W_per_m_K": 0.36, "conductivity_by_axis_within_one_100_nm_grain_W_per_m_K": {"a": 0.37, "b": 0.31, "c": 0.38}, "frequency_below_which_heat_is_carried_in_100_nm_grains_cm-1": {"50%": 33, "90%": 77}, "percent_of_heat_by_the_lowest_three_branches_in_100_nm_grains": 34, "lattice_thermal_diffusivity_mm2_per_s": 0.36, "isochoric_heat_capacity_MJ_per_m3_K": 1.17, "heat_carriers": {"median_free_path_nm": 5.4, "median_speed_km_per_s": 1.1, "median_lifetime_ps": 4.1, "percent_of_heat_capacity_that_carries_half_the_heat": 1.1}, "frequency_below_which_heat_is_carried_cm-1": {"50%": 20, "90%": 74}, "percent_of_heat_by_frequency_cm-1": {"0 to 10": 24, "10 to 20": 25, "20 to 30": 8, "30 to 40": 4, "40 to 50": 6, "50 to 60": 10, "60 to 70": 10, "70 to 80": 6, "80 to 90": 5, "over 90": 1}, "percent_of_heat_by_branch": {"1": 24, "2": 19, "3": 2, "4": 2, "5": 1, "6": 1, "7 to 48": 50}, "modes_that_carry_the_most_heat": [{"branch": 1, "at": "q = (0, 0, 1/9)", "equivalent_wavevectors": 2, "frequency_cm-1": 6, "speed_km_per_s": 1.1, "lifetime_ps": 190, "percent_of_heat": 3.9}, {"branch": 1, "at": "q = (0, 1/7, 0)", "equivalent_wavevectors": 2, "frequency_cm-1": 7, "speed_km_per_s": 1.1, "lifetime_ps": 120, "percent_of_heat": 3.3}, {"branch": 1, "at": "q = (1/7, 0, 1/9)", "equivalent_wavevectors": 4, "frequency_cm-1": 9, "speed_km_per_s": 1.2, "lifetime_ps": 72, "percent_of_heat": 3.2}, {"branch": 1, "at": "q = (1/7, 0, 0)", "equivalent_wavevectors": 2, "frequency_cm-1": 6, "speed_km_per_s": 1.1, "lifetime_ps": 120, "percent_of_heat": 3.0}, {"branch": 2, "at": "q = (0, 0, 1/9)", "equivalent_wavevectors": 2, "frequency_cm-1": 6, "speed_km_per_s": 1.1, "lifetime_ps": 130, "percent_of_heat": 2.6}, {"branch": 2, "at": "q = (1/7, 0, 0)", "equivalent_wavevectors": 2, "frequency_cm-1": 6, "speed_km_per_s": 1.2, "lifetime_ps": 79, "percent_of_heat": 2.3}, {"branch": 2, "at": "q = (1/7, 0, 1/9)", "equivalent_wavevectors": 4, "frequency_cm-1": 10, "speed_km_per_s": 1.3, "lifetime_ps": 34, "percent_of_heat": 1.9}, {"branch": 2, "at": "q = (1/7, 1/7, 1/9)", "equivalent_wavevectors": 8, "frequency_cm-1": 12, "speed_km_per_s": 1.2, "lifetime_ps": 22, "percent_of_heat": 1.9}], "heat_capacity_weighted_anharmonic_linewidth_percent_of_frequency": 7.5, "that_linewidth_without_four_phonon_scattering_percent": 2.8, "cubic_forces_at_classical_thermal_displacements_percent_of_harmonic": 27, "four_phonon_percent_of_heat_carrying_phonons_scattering": 47, "tunnelling_percent_of_conductivity": 24}, "ground_state": {"method": "r²SCAN+rVV10", "program": "dft", "energy_above_hull_meV_per_atom": 10, "magnetic_order": "none"}, "notes_on_the_results": {"notes": ["In r²SCAN+rVV10 the crystal has no gap, or one of under 0.1 eV. Heat that electrons carry, which is most of a good metal's, is left out, and so is their scattering of phonons. In our test, InAs, InSb and black phosphorus, whose calculated gaps are under 0.1 eV, came within 13% of their measured conductivities. Cu, TiC and θ-TaN came within 15% of the lattice's part in published calculations that have that scattering, but W was 4 times as high. Al was about 2 to 3.5 times as high as published even without it. TiN, HfN, TaC and NbC, which were checked for their high values, were 4 to 9 times as high as published lattice parts.", "The conductivity would be unchanged in the relaxation-time approximation.", "Our own correction for the longest sound waves, which phono3py's mesh samples poorly, gives 10% of the conductivity.", "Tunnelling isn't calculated again for the mean values with one isotope of each element and in grains, but is held at 0.10 W/(m K).", "No value is given without four-phonon scattering, since it came out over three times as high or unphysical, as can happen where a mode has almost no three-phonon decay on the mesh.", "By the fitted force constants, the lowest optical mode at Γ is 14 cm⁻¹, moving the atoms mostly along a, with 69% of its kinetic energy on Hg (38% on Hg2 and 31% on Hg1) and 24% on Te (15% on Te3); and the lowest mode of the waves that double the cell, at q = (0, 1/2, 0), is 10 cm⁻¹, with 77% of its kinetic energy on Hg (46% on Hg2 and 31% on Hg1) and 23% on Te (19% on Te3). Under 40 cm⁻¹ the fit can be off by tens of cm⁻¹, and can hide a weak instability.", "At 300 K its phonons are strongly damped. Heat then also shifts their frequencies, which is left out, and can change the value by a third or more.", "A separate calculation of its harmonic spectrum, by frozen waves, found no imaginary mode at its own wavevectors.", "The remaining notes are on the crystal's structure and ground state.", "Another structure of this formula, one from the Materials Project in space group P-43m, lies 6 meV per atom below the crystal.", "The ground state's bands, in r²SCAN+rVV10, touch or overlap only slightly, and that functional can close a real gap."]}, "run_times": {"this_property": ["Drawing of randomly displaced supercells: 1 s on 4 vCPUs (AMD EPYC).", "r²SCAN+rVV10 single point, 90 runs: from 39 s (48 atoms, 12 k-points) to 4.6 min (80 atoms, 12 k-points) on 16 vCPUs, summing to 2.2 h.", "phono3py and FourPhonon, phonon Boltzmann transport with three-phonon scattering and randomly sampled four-phonon processes, after a fit of force constants to given forces (16 atoms, 441 three-phonon q-points): 3.1 min on 16 vCPUs (Intel Xeon).", "Together these used 35 vCPU-hours."]}}